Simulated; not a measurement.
{"formula": "EuNiGe3", "space_group": "I4mm", "property": "Mössbauer parameters", "of": {"nucleus": "151Eu"}, "method": {"name": "r²SCAN", "program": "dft", "known_error": "In our tests its isomer shifts missed 26 measured ones by 1.3 mm/s on average, of a range of 14."}, "notes": ["The parameters are for atoms at rest. Velocities are for the γ ray of 21.54 keV. The coupling is eQVzz, for the ground level's tabulated quadrupole moment Q of +903 mb (Stone, IAEA, INDC(NDS)-0833, 2021).", "The isomer shift is against EuF₃, from the density at the nucleus by a straight line that is fitted to the measured shifts of 26 sites. It spreads the shifts of Eu(II) about half as widely again as they are measured. For Eu(III) it has held only in oxides and a fluoride. Beside Cl and Br, r²SCAN left that ion partly divalent, and its shift 4 mm/s too low. We haven't compared this nucleus's calculated couplings with measured ones.", "Spin–orbit coupling is left out, which can move the gradients at and beside Eu. In our tests it moved some heavy elements' by next to nothing, and Bi's in Bi₂Se₃ by over half.", "The gradients are those of the magnetic state, whose order, uneven filling of the orbitals or slight distortion can give a site a gradient or an asymmetry that the structure's symmetry forbids.", "In a metal, Eu that is really trivalent or of intermediate valence can come out too nearly divalent, with a shift that is several mm/s too low.", "The remaining notes are on the crystal's structure and ground state.", "r²SCAN puts Eu's filled 4f levels too high, which narrows the gap of a compound of divalent Eu or closes it, and its volume can be 5% too small.", "r²SCAN can choose the wrong magnetic order in a metal."], "caution": "The crystal's structure or ground state is in some doubt; see the notes after the results.", "structure": {"cell": {"a": 4.327, "c": 9.813}, "sites": [["Eu", "2a", 0, 0, 0], ["Ni", "2a", 0, 0, 0.3434], ["Ge", "2a", 0, 0, 0.5801], ["Ge", "4b", 0, 0.5, 0.2453]], "relaxed_in": "r²SCAN", "starting_structure": "a calculated one from the Materials Project"}, "values": {"sites": {"Eu": {"isomer_shift_mm_per_s": -9.8, "quadrupole_coupling_mm_per_s": 1.42, "Vzz_1e21_V_per_m2": 1.13, "asymmetry": 0, "Vzz_axis": "along c (towards a neighbouring Ni)"}}}, "ground_state": {"method": "r²SCAN", "program": "dft", "energy_above_hull_meV_per_atom": 0, "magnetic_order": "antiferromagnetic", "kind_of_order_is_decided_in_this_method": false}, "notes_on_the_results": {"notes": ["No hyperfine field is given, since in our tests at Eu and Gd its contact part was 3 to 8 times the whole measured field.", "The remaining notes are on the crystal's structure and ground state.", "Learned potentials relaxed some other structures of this formula and put them higher, and DFT didn't calculate them, so one may still be lower.", "The magnetic order is undecided, since the lowest states are too close to rank with confidence."]}, "run_times": {"this_property": ["r²SCAN single point with electric field gradients, 2 runs (10 atoms, spin-polarised): 44 s (1,024 k-points) and 79 s (2,250 k-points) on 16 vCPUs (AMD EPYC)."]}}